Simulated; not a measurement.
{"formula": "CuCo2Se4", "space_group": "C2/m", "property": "magnetic ground state among collinear orders", "method": {"name": "r²SCAN", "program": "dft", "known_error": "On metals of V to Ni other than oxides and halides in our tests, it told rightly whether a magnet has a net moment or is an antiferromagnet in 82 of 96, made strong magnets' net moments 14% too large on average, and gave moments to 13 of 22 that have no magnetic order. Its competing phases and elements may have used any of our builds. Put on one zero, their energies agreed within 0.13 meV per atom in nine of ten, but about one magnetic run in fifty ended in another state."}, "values": {"magnetic_order": "none", "kind_of_order_is_decided_in_this_method": true, "net_moment_μB_per_formula_unit": 0.0}, "structure": {"cell": {"a": 12.345, "b": 3.607, "c": 6.141, "beta": 118.84}, "sites": [["Cu", "2a", 0, 0, 0], ["Co", "4i", 0.2539, 0, 0.2435], ["Se", "4i", 0.1355, 0, 0.8004], ["Se", "4i", 0.3603, 0, 0.6917]], "relaxed_in": "r²SCAN", "starting_structure": "a calculated one from the Alexandria database"}, "ground_state": {"method": "r²SCAN", "program": "dft", "energy_above_hull_meV_per_atom": 97}, "notes_on_the_results": {"notes": ["The crystal lies 97 meV per atom above another structure of this formula, one built by analogy with a form of CuRh₂Se₄, in space group Fd-3m.", "No lower state came from starting with parallel or opposed spins."]}}